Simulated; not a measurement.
{"formula": "CdGa4Sb4Se", "space_group": "R3m", "property": "shifts of the vibrations at Γ with pressure", "method": {"name": "harmonic modes at Γ, from force constants by displacements in r²SCAN+rVV10, in cells with 2% less and more volume, with the shape and atoms relaxed", "program": "The DFT code, with our own scripts for the modes and their slopes", "known_error": "In our tests on 14 insulators without moments, half of 62 measured slopes, all under 10 cm⁻¹ per GPa, were met within 0.4, and nine in ten within 1.1."}, "notes": ["A Grüneisen parameter is −d ln ν/d ln V, and a slope is that times the frequency over the bulk modulus, both at zero pressure and 0 K.", "Under 50 cm⁻¹ neither a Grüneisen parameter nor a slope counts as a value, since a small error in the forces can change them much.", "In our tests, two codes' Grüneisen parameters differed by up to 0.15 for lines above 170 cm⁻¹, and mostly by up to 0.4 for those from 90 to 150, and none under 90 was compared. For a line near 90 cm⁻¹ that pressure softens fast, they were −5.9 and −4.4.", "Polar modes are taken at their transverse frequencies.", "The values leave out spin–orbit coupling.", "The remaining notes are on the crystal's structure and ground state.", "The ground state's two gaps alone don't show whether spin–orbit coupling has inverted the bands.", "With spin–orbit coupling a gap in r²SCAN+rVV10 is usually too narrow, unless the bands are inverted, so it needn't be nearer the real one than the gap without."], "caution": "The crystal's structure or ground state is in some doubt; see the notes after the results.", "values": {"highest_mode_slope_cm-1_per_GPa": 5.3, "highest_mode_gruneisen_parameter": 1.2, "least_gruneisen_parameter_of_modes_from_50_cm-1": 0.9, "modes": [{"frequency_cm-1": 30, "symmetry": "E", "allowed_in": "Raman and infrared", "gruneisen_parameter": null, "slope_cm-1_per_GPa": null, "kinetic_energy_and_motion": "Sb 41%, Ga 25%, Cd 22%"}, {"frequency_cm-1": 34, "symmetry": "E", "allowed_in": "Raman and infrared", "gruneisen_parameter": null, "slope_cm-1_per_GPa": null, "kinetic_energy_and_motion": "Sb 45%, Ga 25%, Cd 20%"}, {"frequency_cm-1": 41, "symmetry": "E", "allowed_in": "Raman and infrared", "gruneisen_parameter": null, "slope_cm-1_per_GPa": null, "kinetic_energy_and_motion": "Sb 53%, Ga 31%"}, {"frequency_cm-1": 44, "symmetry": "E", "allowed_in": "Raman and infrared", "gruneisen_parameter": null, "slope_cm-1_per_GPa": null, "kinetic_energy_and_motion": "Sb 61%, Ga 38%"}, {"frequency_cm-1": 78, "symmetry": "A1", "allowed_in": "Raman and infrared", "gruneisen_parameter": 1.1, "slope_cm-1_per_GPa": 1.6, "kinetic_energy_and_motion": "Sb 60%, Ga 25%"}, {"frequency_cm-1": 83, "symmetry": "A1", "allowed_in": "Raman and infrared", "gruneisen_parameter": 1.2, "slope_cm-1_per_GPa": 1.9, "kinetic_energy_and_motion": "Sb 41%, Ga 28%, Se 16%"}, {"frequency_cm-1": 136, "symmetry": "A1", "allowed_in": "Raman and infrared", "gruneisen_parameter": 1.0, "slope_cm-1_per_GPa": 2.5, "kinetic_energy_and_motion": "Sb 51%, Cd 20%, Ga 20%"}, {"frequency_cm-1": 150, "symmetry": "A1", "allowed_in": "Raman and infrared", "gruneisen_parameter": 0.9, "slope_cm-1_per_GPa": 2.5, "kinetic_energy_and_motion": "Sb 49%, Ga 28%, Se 21%"}, {"frequency_cm-1": 155, "symmetry": "E", "allowed_in": "Raman and infrared", "gruneisen_parameter": 1.9, "slope_cm-1_per_GPa": 5.2, "kinetic_energy_and_motion": "Se 65%, Cd 34%"}, {"frequency_cm-1": 175, "symmetry": "A1", "allowed_in": "Raman and infrared", "gruneisen_parameter": 1.42, "slope_cm-1_per_GPa": 4.5, "kinetic_energy_and_motion": "Sb 55%, Cd 36%"}, {"frequency_cm-1": 208, "symmetry": "A1", "allowed_in": "Raman and infrared", "gruneisen_parameter": 1.26, "slope_cm-1_per_GPa": 4.8, "kinetic_energy_and_motion": "Ga 76%, Sb 23%"}, {"frequency_cm-1": 220, "symmetry": "E", "allowed_in": "Raman and infrared", "gruneisen_parameter": 1.39, "slope_cm-1_per_GPa": 5.5, "kinetic_energy_and_motion": "Ga 63%, Sb 37%"}, {"frequency_cm-1": 221, "symmetry": "A1", "allowed_in": "Raman and infrared", "gruneisen_parameter": 1.19, "slope_cm-1_per_GPa": 4.8, "kinetic_energy_and_motion": "Ga 66%, Sb 30%"}, {"frequency_cm-1": 222, "symmetry": "E", "allowed_in": "Raman and infrared", "gruneisen_parameter": 1.4, "slope_cm-1_per_GPa": 5.6, "kinetic_energy_and_motion": "Ga 62%, Sb 38%"}, {"frequency_cm-1": 224, "symmetry": "E", "allowed_in": "Raman and infrared", "gruneisen_parameter": 1.31, "slope_cm-1_per_GPa": 5.3, "kinetic_energy_and_motion": "Ga 63%, Sb 37%"}, {"frequency_cm-1": 225, "symmetry": "A1", "allowed_in": "Raman and infrared", "gruneisen_parameter": 1.16, "slope_cm-1_per_GPa": 4.7, "kinetic_energy_and_motion": "Ga 64%, Sb 35%"}, {"frequency_cm-1": 228, "symmetry": "E", "allowed_in": "Raman and infrared", "gruneisen_parameter": 1.25, "slope_cm-1_per_GPa": 5.2, "kinetic_energy_and_motion": "Ga 63%, Sb 37%"}, {"frequency_cm-1": 246, "symmetry": "A1", "allowed_in": "Raman and infrared", "gruneisen_parameter": 1.2, "slope_cm-1_per_GPa": 5.3, "kinetic_energy_and_motion": "Ga 59%, Se 36%; stretches Ga–Se"}], "bulk_modulus_GPa": 55, "percent_change_of_axes_for_1_percent_of_volume": {"a": 0.34, "c": 0.32}}, "structure": {"cell": {"a": 4.312, "c": 53.007}, "sites": [["Cd", "3a", 0, 0, 0], ["Ga", "3a", 0, 0, 0.1981], ["Ga", "3a", 0, 0, 0.3986], ["Ga", "3a", 0, 0, 0.5979], ["Ga", "3a", 0, 0, 0.7982], ["Sb", "3a", 0, 0, 0.1481], ["Sb", "3a", 0, 0, 0.5479], ["Sb", "3a", 0, 0, 0.7481], ["Sb", "3a", 0, 0, 0.9478], ["Se", "3a", 0, 0, 0.3526]], "relaxed_in": "r²SCAN+rVV10", "starting_structure": "a calculated one, made by putting other elements into a structure from the Materials Project or the Crystallography Open Database and relaxing it with the learned potential PET-OMat"}, "ground_state": {"method": "r²SCAN+rVV10", "program": "dft", "energy_above_hull_meV_per_atom": 7, "magnetic_order": "none"}, "notes_on_the_results": {"notes": ["A separate calculation of its harmonic spectrum, by frozen waves, found no imaginary mode at its own wavevectors.", "The remaining notes are on the crystal's structure and ground state.", "In r²SCAN+rVV10, a gap as narrow as this crystal's is often half the real one, or less."]}, "run_times": {"this_property": ["r²SCAN+rVV10 relaxation in a fixed cell, 5 runs (10 atoms, 169 k-points): from 8 s (1 step) to 17 s (5 steps) on 16 vCPUs (AMD EPYC), summing to 61 s.", "r²SCAN+rVV10 finite-difference Γ-point phonons with their ground state, 4 runs (10 atoms): from 2.4 min (169 k-points) to 6.2 min (675 k-points) on 16 vCPUs (AMD EPYC), summing to 20 min.", "Together these used 5.7 vCPU-hours."]}}